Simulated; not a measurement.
{"formula": "Ni4Rh4Ga", "space_group": "I4/mmm", "property": "optical response and colour of a metal", "method": {"name": "r²SCAN", "program": "dft", "known_error": "In our tests on 21 metals, its reflectance near 633 nm missed the measured one by 4 percentage points in the median, but by 19 to 28 in copper, TiN and AuAl₂, and in an earlier test by 38 in VN."}, "notes": ["The spectrum is that of independent particles, without local fields or spin–orbit coupling. The free electrons' damping isn't calculated, but taken as 0.1 eV. The transitions between bands are smeared by 0.1 eV, and their lifetimes, which would smooth peaks and dips, are left out.", "A reflectance is a flat surface's at normal incidence, and the colour is that of its mirror reflection in daylight. They and ε are means over polarisations. The film is free-standing and has that mean ε, and the sunlight is AM1.5G. The sphere is far smaller than the wavelength, and a value for a range is a mean over photon energy.", "These are the figures of the magnetic order that is given, and can change much with that order. The plasma energy and colour can be far off if the moments are false.", "The lowest plasmon is taken as the first energy at which ε₁ rises through zero with an ε₂ under 2, or under 5 if that zero is sharp.", "The remaining notes are on the crystal's structure and ground state.", "r²SCAN can give a metal moments that are too large, or that the real one lacks, and can choose the wrong order."], "caution": "The crystal's structure or ground state is in some doubt; see the notes after the results.", "values": {"unscreened_plasma_energy_of_free_electrons_eV": 4.54, "least_unscreened_plasma_energy_over_polarisations_eV": 4.34, "polarisation_of_plasmon_and_onset": "along c", "lowest_plasmon_eV": null, "interband_onset_eV": null, "reflectance_percent": {"450 nm": 64, "550 nm": 69, "633 nm": 73, "650 nm": 74}, "permittivity_at_633_nm": {"ε1": -18, "ε2": 23}, "interband_ε2": {"0.5 eV": 170, "0.75 eV": 100, "1 eV": 66, "1.25 eV": 47, "1.5 eV": 36, "2 eV": 22, "3 eV": 14, "5 eV": 5.6}, "plasmonic_quality_−ε1/ε2_at_633_nm": 0.79, "colour_CIELAB": {"L*": 87, "a*": 1, "b*": 4, "C*": 4}, "sunlight_absorbed_by_an_opaque_piece_percent": 26, "daylight_through_a_10_nm_film_percent": 19, "width_of_hyperbolic_range_eV": 0.0, "absorption_of_a_small_sphere_in_water_um2_per_um3": {"400 to 700 nm": 12, "700 to 1350 nm": 2.6}, "mean_interband_ε2_from_800_to_2500_nm": 76}, "structure": {"cell": {"a": 7.736, "c": 3.732}, "sites": [["Ni", "8h", 0.332, 0.332, 0], ["Rh", "8i", 0.3271, 0, 0], ["Ga", "2a", 0, 0, 0]], "relaxed_in": "r²SCAN", "starting_structure": "a calculated one from the Alexandria database"}, "ground_state": {"method": "r²SCAN", "program": "dft", "energy_above_hull_meV_per_atom": 87, "magnetic_order": "ferromagnetic", "kind_of_order_is_decided_in_this_method": false}, "notes_on_the_results": {"notes": ["The free electrons' plasma energy is 4.54 eV (4.3 across c and 4.9 along c). The plasmon is given for light polarised along c, where the crystal conducts best. That polarisation's ε₁ first rises through zero at 8.68 eV, but with an ε₂ of 3.0 that is too damped to count as a plasmon. With such a loss a zero counts only if its width is under a fifth of its energy, and this one's width is more than that energy. That polarisation has no plasmon up to 24 eV.", "For light polarised along c, the ε₂ of the transitions between bands is already over 1 at 0.3 eV, the lowest energy that is looked at, so no onset is given.", "The absorption of a small sphere of it in water has no strong, clear peak between 0.5 and 5 eV, but rises to 96 μm² per μm³ by 5 eV. The sphere's plasmon needs ε₁ near −3.5 and a small ε₂.", "The remaining notes are on the crystal's structure and ground state.", "The magnetic order is undecided, since the lowest states are too close to rank with confidence."]}, "run_times": {"this_property": ["r²SCAN single point with independent-particle optics (9 atoms, 1,296 k-points, 324-point k-mesh for the optics, 159 bands, k·p interpolation between the k-points, spin-polarised): 76 s on 16 vCPUs (Intel Xeon)."]}}